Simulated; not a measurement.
{"property": "binding of a point defect to a dislocation", "host": "GaAs", "host_structure": "zinc-blende", "dislocation": "perfect 60° dislocation", "burgers_vector": "1/2⟨110⟩, 4.01 Å long", "line": "⟨110⟩", "glide_plane": "{111}", "core": "As core", "form": "glide set, with a 5/7 ring and a single period (rings as seen along the line)", "defect": "Mg in place of Ga", "series": ["Substitutes for Ga, and its vacancy, at the perfect 60° dislocation (As core) in GaAs, by defect", "Mg in place of Ga at the dislocations of GaAs, by dislocation"], "definition": "The defect's energy in the perfect crystal less that at its best place found at the core, each over the same cell without it, so that a positive value means attraction. The defect is defined by the atoms added and removed, and may take any shape. The main value has the Fermi level at the middle of each method's own gap, and on each side the charge that HSE06 makes stable there, among those found. The cores' own bands keep their filling.", "cell": "A periodic cell of 576 atoms, 16.0 Å long along the line, has two straight dislocations of opposite sign. Each lies 20 Å from the nearest other, and the cell was strained to cancel its mean stress, except along the line. They were begun undissociated, and the cell is too small for widely split partials. The two cores are chemically unlike, and can carry opposite charges, which shifts each one's electrostatic potential. One dislocation takes the defect.", "method": "Plane-wave PAW DFT in our DFT code, at 0 K, with no vibrations or spin–orbit coupling. Every run has a cutoff of 330 eV (the middle of its fade, and below the program's default for many elements), with our DFT code's larger frozen core for As, and Gaussian smearing of 0.01 eV. r²SCAN relaxed the structures, at its own lattice. The values in HSE06 and a dielectric-dependent r²SCAN hybrid (8.6% exact exchange, which is 1/ε∞ in r²SCAN) are single points on those. Each supercell's energy follows our DFT code's search for lower electronic states, magnetic ones included. The reference is a perfect supercell of 576 atoms with the same length along the line. Forces are under 0.02 eV/Å, at the k-point (¼, ¼, ¼). Charged cells have Kumagai and Oba's correction, with r²SCAN's static permittivity (a mean of 13.7), and the two cells are aligned by the potential at the atoms farthest from the cores. A charge counts only where our own test finds its carriers bound to the defect, and not spread through the cell or along a core. A carrier that only a hybrid's own relaxation would trap is missed.", "search": "At the core the learned potential PET-MAD made 55 relaxations, from unlike sites and from random leaps. At each charge of the main search another learned potential relaxed 35 starts. DFT relaxed 29 structures: the lowest of those and some sites picked for their strain or bonding, and at other charges its own lowest and some with a bond opened, and some in or beside the form in which the clean core traps a pair of carriers. The perfect crystal was searched likewise, with 3 in DFT.", "known_errors": "This kind of calculation missed its small check against measurements. In Si, r²SCAN binds neutral O 44% and neutral B 90% more strongly than measured, and neutral Au 53% more weakly, though measurements average over sites. A weaker check of sites, mostly against images of nitride alloys, passed with 9 of 10: in eight cases in GaN, AlN and diamond (four from one experiment) r²SCAN puts the solute on the observed side of the core, as its size alone would, and in GaN it picks the dislocation that gathers more Al, but not the one that gathers more Mg. Binding energies in other hosts, and the charge levels, are unchecked. In 15 repeats, a cell with 1.8 times the atoms changed r²SCAN's binding by 0.025 eV (3%) on average, and by up to 0.08 eV (20%) for a charged dopant in GaAs. In 5, a longer line changed it by 0.016 eV (1%) on average. In 29 random cases, two searches from different seeds, one twice as wide and neither with exchanges of atoms, gave main values within 0.05 eV in 25. For a vacancy and an interstitial in SiC they differed by 0.6 and 0.7 eV (19 and 66%). In 6 cases the energy at some charge differed by over 0.1 eV, so the other charges and the levels are less sure. On 67 bindings in 14 semiconductors, r²SCAN in VASP differed by 0.024 eV (2%) on average, and at most by 0.18 eV (43%), for Cu in InP. That leaves out five in which VASP ended in another spin state, and those in which it gave no value. In 58 tests of r²SCAN, PBEsol and RPBE on small cells, these settings gave forces within 0.5% of those at 600 eV with the default cores.", "doubts": ["A charged defect's binding here includes the electrostatic potential of a charged line, which depends on the distance to the other core, and in a real crystal on its screening."], "charge": {"at_the_core": -1, "in_the_perfect_crystal": -1}, "binding_energy_eV": {"r²SCAN": 0.72, "HSE06": 0.71, "dielectric-dependent r²SCAN hybrid": 0.75}, "agreement": "All find attraction. They span 0.04 eV, or 6% of their mean size.", "second_code": {"about": "r²SCAN single points on the same structures and k-points, in VASP at 520 eV with its own PAW files and from the same starting moments, with the charge −1 on both sides.", "binding_eV": {"VASP": 0.76, "our DFT code": 0.72}}, "by_charge": {"+3": {"r²SCAN at the core": "leaves holes in a band", "r²SCAN in the perfect crystal": "not calculated"}, "+1": {"r²SCAN at the core": "4 As at 2.58–2.70 Å, 0.0 μB", "r²SCAN in the perfect crystal": "leaves holes in a band"}, "0": {"r²SCAN at the core": "4 As at 2.58–2.69 Å, 1.0 μB", "r²SCAN in the perfect crystal": "leaves holes in a band"}, "−1": {"r²SCAN at the core": "4 As at 2.58–2.69 Å, 0.0 μB", "r²SCAN in the perfect crystal": "4 As at 2.54 Å, 0.0 μB", "binding_eV": {"r²SCAN": 0.72, "HSE06": 0.71}}}, "charge_levels": {"about": "Transitions between the charges that count, in eV above the perfect crystal's valence edge, so with no shallow, hydrogen-like ones. HSE06 has only the charges that r²SCAN makes stable, or nearly so, in or near its gap, at the core or in the crystal. The core's are given only within the window in which the clean core stays neutral, as judged by the clean array's bands and by opening or forming a bond to trap two carriers, with like trials of one. Here it's narrowed by a deeper trap, which separate runs found by relaxing a guest's charged form without the guest.", "r²SCAN": {"crystal's_gap": 0.96, "in_the_perfect_crystal": "none found", "window": [0.16, 0.72], "at_the_core": {"+1/−1": 0.36}, "binding_eV_with_the_Fermi_level_at_the_window's_ends": [1.13, 0.72]}, "HSE06": {"crystal's_gap": 1.36, "in_the_perfect_crystal": "none found", "window": [0.39, 1.08], "at_the_core": {"+1/−1": 0.6}, "binding_eV_with_the_Fermi_level_at_the_window's_ends": [1.14, 0.71]}}, "by_place": {"about": "r²SCAN's binding at each unlike place that it relaxed, with the charge −1 there and in the perfect crystal. It leaves out 1 where the defect didn't hold that charge or the other dislocation changed, which may be lower. ", "columns": ["x from the core's middle (Å)", "y", "the clean site's volume (% over the crystal's)", "nearest atoms", "binding (eV)"], "rows": [[0.7, 3.7, 10.9, "4 As at 2.58–2.69 Å", 0.72], [-3.0, 3.9, 4.9, "4 As at 2.57–2.64 Å", 0.34], [-2.4, 0.8, -1.8, "4 As at 2.52–2.64 Å", 0.29], [-8.6, 10.6, 0.2, "4 As at 2.54–2.55 Å", 0.0, "between the dislocations"], [1.1, -2.5, -6.3, "4 As at 2.52–2.55 Å", -0.44]]}, "structures_in_r²SCAN": {"about": "Of the main states. Atoms are given in Å from the guest, with z along the line, and at the core y normal to {111}. The crystal's nearest neighbours are 2.45 Å apart. A Löwdin charge depends on its basis, and suits only a comparison of the two places.", "clean_core": {"period_ang": 4.01, "in_8.02_ang_of_line": {"rings_of_3_4_5_or_7_atoms": {"5": 2, "7": 6}, "atoms_without_their_four_usual_neighbours": {"As bonded to 1 As and 2 Ga": 2, "As bonded to 1 As and 3 Ga": 2}}, "shortest_and_longest_bonds_ang": {"Ga–As": [2.38, 2.63], "As–As": [2.46, 2.46]}, "least_and_greatest_bond_angle_deg": [83, 137]}, "at_the_core": {"ang_from_the_core's_middle": 3.8, "side": "away from the extra half-plane (stretched)", "clean_site's_Voronoi_volume_percent_over_the_crystal's": 10.9, "clean_site's_neighbours": {"As": 4}, "electron's_potential_energy_at_the_clean_site_over_the_far_atoms'_eV": -0.2, "nearest_atoms": "4 As at 2.58–2.69 Å", "ang_off_its_site": 0.13, "host_atoms_that_moved_over_0.3_bonds": 0, "Lowdin_charge_e": 1.41, "moment_added_to_the_cell_muB": 0.0, "charge_correction_eV": 0.05, "atoms": ["Mg 0.00 0.00 0.00", "As 1.45 -0.68 -2.02", "As 1.49 -0.70 2.06", "As 0.04 2.68 -0.06", "As -2.60 -0.68 -0.19", "Ga 0.15 0.06 3.97", "Ga 0.15 0.06 -4.02", "Ga -3.67 0.23 1.82", "As -0.13 -3.99 -0.94", "Ga 1.88 -3.11 -1.93", "Ga -1.12 3.55 1.90", "Ga 3.72 0.25 -1.92", "Ga -1.11 3.54 -2.06", "Ga 1.93 -3.12 2.17", "Ga 2.35 3.57 0.02", "Ga -3.68 0.23 -2.18", "Ga 3.74 0.25 2.15"]}, "in_the_perfect_crystal": {"nearest_atoms": "4 As at 2.54 Å", "ang_off_its_site": 0.0, "host_atoms_that_moved_over_0.3_bonds": 0, "Lowdin_charge_e": 1.43, "moment_added_to_the_cell_muB": 0.0, "charge_correction_eV": 0.05, "atoms": ["Mg 0.00 0.00 0.00", "As 1.20 -0.85 2.07", "As 1.20 -0.85 -2.07", "As -2.39 -0.85 0.00", "As 0.00 2.54 0.00", "Ga 0.03 -0.02 -4.01", "Ga 0.03 -0.02 4.01", "Ga -3.49 -0.02 -1.99", "Ga -1.14 3.30 -1.99", "Ga -3.49 -0.02 1.99", "Ga -1.14 3.30 1.99", "Ga -2.35 -3.27 0.00", "Ga 2.30 3.30 0.00", "Ga 3.47 -0.02 -2.03", "Ga 3.47 -0.02 2.03", "Ga 1.18 -3.27 -2.03", "Ga 1.18 -3.27 2.03"]}}, "run_times": ["r²SCAN relaxation of the host alone in the dipole's cell, with a search for lower electronic states, in our DFT code (576 atoms): 45 s on one H200.", "a search of a defect's sites and shapes, with the learned potential PET-MAD, 2 runs (576 atoms): 307 to 311 s each on 16 vCPUs (AMD EPYC).", "r²SCAN relaxation of the defect in the dipole's cell, with a search for lower electronic states, in our DFT code, 17 runs (576 atoms): 44 to 103 s each on one H200.", "relaxations with a learned potential, and not DFT, 7 runs (576 atoms): 4 to 10 s each on one shared H100.", "r²SCAN relaxation of the defect in the dipole's cell, with a search for lower electronic states, in our DFT code, 12 runs (576 atoms): 49 to 122 s each on one H100.", "r²SCAN relaxation of the host after the guest has left, in the dipole's cell, with a search for lower electronic states, in our DFT code, 4 runs (576 atoms): 49 to 65 s each on one H100.", "HSE06 single point of the defect in the dipole's cell, with a search for lower electronic states, in our DFT code (576 atoms): 115 s on one H100.", "HSE06 single point of the host alone in the dipole's cell, with a search for lower electronic states, in our DFT code (576 atoms): 92 s on one H200.", "HSE06 single point of the defect in the dipole's cell, with a search for lower electronic states, in our DFT code (576 atoms): 114 s on one H200.", "r²SCAN relaxation of carriers that the clean core traps, in the dipole's cell, with a search for lower electronic states, in our DFT code (576 atoms): 54 s on one H200.", "r²SCAN relaxation of carriers that the clean core traps, in the dipole's cell, with a search for lower electronic states, in our DFT code, 7 runs (576 atoms): 51 to 119 s each on one H100.", "dielectric-dependent r²SCAN hybrid single point of the defect in the dipole's cell, with a search for lower electronic states, in our DFT code (576 atoms): 125 s on one H200.", "dielectric-dependent r²SCAN hybrid single point of the host alone in the dipole's cell, with a search for lower electronic states, in our DFT code (576 atoms): 111 s on one H200.", "r²SCAN relaxation of the host alone in the perfect supercell, with a search for lower electronic states, in our DFT code (576 atoms): 41 s on one H100.", "r²SCAN relaxation of the defect in the perfect supercell, with a search for lower electronic states, in our DFT code, 2 runs (576 atoms): 45 to 92 s each on one H200.", "r²SCAN relaxation of the defect in the perfect supercell, with a search for lower electronic states, in our DFT code (576 atoms): 62 s on one H100.", "HSE06 single point of the defect in the perfect supercell, with a search for lower electronic states, in our DFT code (576 atoms): 100 s on one H200.", "HSE06 single point of the host alone in the perfect supercell, with a search for lower electronic states, in our DFT code (576 atoms): 87 s on one H200.", "dielectric-dependent r²SCAN hybrid single point of the defect in the perfect supercell, with a search for lower electronic states, in our DFT code (576 atoms): 122 s on one H200.", "dielectric-dependent r²SCAN hybrid single point of the host alone in the perfect supercell, with a search for lower electronic states, in our DFT code (576 atoms): 114 s on one H200."]}